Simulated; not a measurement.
{"formula": "BaLaMg2Ru", "space_group": "P4/mmm", "property": "relaxed structure and formation energy", "method": {"name": "r²SCAN", "program": "dft", "known_error": "On alloys and other crystals with few anions or none in our tests, it missed measured formation enthalpies by 0.05 eV per atom and volumes by 1.5% on average. Its competing phases and elements may have used any of our builds. Put on one zero, their energies agreed within 0.13 meV per atom in nine of ten, but about one magnetic run in fifty ended in another state."}, "notes": ["A learned potential took the relaxation's first steps, and DFT finished it. No distortion of lower symmetry was looked for, except any that an order of spins or orbitals brings, so the crystal may be unstable against one.", "The hull is built from a list of measured and predicted phases of these elements, in the same method. Most of those were relaxed by a learned potential and then loosely by DFT, which in a few left the potential's cell as it was.", "In our tests the cohesive energies of 22 transition metals missed by 0.4 eV per atom on average, and a compound carries its elements' errors in proportion.", "The states at the Fermi level are averaged over about 0.1 eV.", "Our list of phases has no other structure of this formula, so none was compared."], "values": {"formation_energy_eV_per_atom": -0.142, "energy_above_hull_meV_per_atom": 30, "cohesive_energy_eV_per_atom": 3.28, "band_gap_eV": 0.0, "states_at_fermi_level_per_eV_per_atom": 0.79, "unenhanced_sommerfeld_coefficient_mJ_per_K2_per_mol_of_atoms": 1.86, "density_g_per_cm3": 4.7, "volume_Å3_per_atom": 30.13, "magnetic_order": "none", "dimensions_of_bonding": 3, "is_polar": false, "nearest_neighbours_Å": {"La–Ru": 2.55, "Mg–Ru": 2.72, "Ba–Mg": 3.73}, "neighbours": {"Ba": "8 Mg at 3.73 Å and 4 La at 3.84 Å [cuboctahedron]", "La": "2 Ru at 2.55 Å (180° apart), 8 Mg at 3.73 Å and 4 Ba at 3.84 Å", "Mg": "2 Ru at 2.72 Å (180° apart), 4 Ba at 3.73 Å and 4 La at 3.73 Å", "Ru": "2 La at 2.55 Å and 4 Mg at 2.72 Å"}, "shortest_distances_of_other_pairs_Å": {"Mg–Mg": 3.84}, "energy_above_that_mixture_meV_per_atom": 30}, "structure": {"cell": {"a": 5.432, "c": 5.106}, "sites": [["Ba", "1a", 0, 0, 0], ["La", "1c", 0.5, 0.5, 0], ["Mg", "2e", 0, 0.5, 0.5], ["Ru", "1d", 0.5, 0.5, 0.5]], "relaxed_in": "r²SCAN", "before_relaxation": {"source": "a calculated one from the Alexandria database", "space_group": "P4/mmm", "cell": {"a": 5.44, "c": 5.154}, "sites": [["Ba", "1a", 0, 0, 0], ["La", "1c", 0.5, 0.5, 0], ["Mg", "2e", 0, 0.5, 0.5], ["Ru", "1d", 0.5, 0.5, 0.5]]}}, "notes_on_the_results": {"notes": ["The formation energy is relative to bcc Ba, double hcp La, hcp Mg and hcp Ru.", "No lower state came from starting with parallel or opposed spins."]}, "run_times": {"relaxation_and_ground_state": ["The learned potential PET-MAD, first guess at the structure, which DFT may not use (5 atoms): 11 s on 4 vCPUs (AMD EPYC).", "r²SCAN single point, 11 runs: from 6 s (5 atoms, 250 k-points, light settings) to 46 s (10 atoms, 128 k-points, spin-polarised, light settings) on 4 vCPUs (AMD EPYC), summing to 3.3 min.", "r²SCAN relaxation (5 atoms, 250 k-points, 5 steps): 19 s on 4 vCPUs (AMD EPYC).", "r²SCAN single point with band energies (5 atoms, 288 k-points, bands at 153 k-points): 25 s on 4 vCPUs (AMD EPYC).", "Together these used 17 vCPU-minutes."]}}